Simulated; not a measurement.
{"formula": "Tl5S2I", "space_group": "I4/mcm", "property": "electric field gradients and quadrupole couplings", "method": {"name": "r²SCAN+rVV10", "program": "dft", "known_error": "In our tests on 74 crystals, 83 quadrupole couplings of various elements lay typically 10% from the measured ones, and within 25% four times in five, though small ones can be far off."}, "notes": ["The gradients are for atoms at rest. Vzz is the tensor's principal value of largest size. A coupling is the size of eQVzz/h, for the isotope's tabulated quadrupole moment Q (Stone, IAEA, INDC(NDS)-0833, 2021). A site's number counts its element's sites in the structure's order.", "Spin–orbit coupling is left out, which can move the gradients at and beside Tl and I. In our tests it moved some heavy elements' by next to nothing, and Bi's in Bi₂Se₃ by over half.", "We haven't compared a gradient at Tl1 and Tl2 with measurement, so the known error doesn't cover it.", "The remaining notes are on the crystal's structure and ground state.", "Without spin–orbit coupling, a narrow gap in r²SCAN+rVV10 of a compound of Sb, Te, Hg or Tl can be too wide as well as too narrow.", "With spin–orbit coupling a gap in r²SCAN+rVV10 is usually too narrow, so it needn't be nearer the real one than the gap without."], "structure": {"cell": {"a": 8.456, "c": 13.659}, "sites": [["Tl", "4c", 0, 0, 0], ["Tl", "16l", 0.1433, 0.6433, 0.1342], ["S", "8h", 0.3365, 0.8365, 0], ["I", "4a", 0, 0, 0.25]], "relaxed_in": "r²SCAN+rVV10", "starting_structure": "a calculated one, made by putting other elements into a structure from the Materials Project or the Crystallography Open Database and relaxing it with the learned potential PET-OMat"}, "values": {"sites": {"Tl1": {"Vzz_1e21_V_per_m2": 11.5, "asymmetry": 0.0}, "Tl2": {"Vzz_1e21_V_per_m2": -12.9, "asymmetry": 0.45}, "S": {"Vzz_1e21_V_per_m2": 2.08, "asymmetry": 0.01, "isotope": "33S", "quadrupole_coupling_size_MHz": 3.49, "highest_NQR_line_MHz": 1.75}, "I": {"Vzz_1e21_V_per_m2": 7.72, "asymmetry": 0.0, "Vzz_axis": "along c (towards a neighbouring Tl)", "isotope": "127I", "quadrupole_coupling_size_MHz": 128, "highest_NQR_line_MHz": 38.5}}}, "ground_state": {"method": "r²SCAN+rVV10", "program": "dft", "energy_above_hull_meV_per_atom": 18, "magnetic_order": "none"}, "notes_on_the_results": {"notes": ["By Löwdin's projections, I's p orbital along the axis of Vzz holds 1.66 electrons, and the two across it 1.73 each on average. These counts move charge from anions to cations, so they compare only between sites with like neighbours, and to about 0.03 electron. In our tests an imbalance of under 0.2 electron followed the gradient poorly."]}, "run_times": {"this_property": ["r²SCAN+rVV10 single point with electric field gradients (16 atoms, 75 k-points): 42 s on 4 vCPUs (Intel Xeon).", "r²SCAN+rVV10 single point (16 atoms, 75 k-points): 52 s on 4 vCPUs (Intel Xeon).", "Together these used 6.3 vCPU-minutes."]}}